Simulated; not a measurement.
{"formula": "AgCuS", "space_group": "Cmcm", "property": "point defect", "of": {"defect": "Cu on Ag's site"}, "method": {"name": "r²SCAN supercell at one k-point, searched from several starting structures in PBEsol, corrected for its size, and set against HSE06's band edges", "program": "VASP 6.6.1, with our DFT code for the band edges and the permittivity, and pydefect 0.10.1 for the correction"}, "notes": ["Charges from +2 to −2 were calculated, in a supercell of 48 atoms whose images lie 10.4 Å apart. There, at one mean-value k-point, away from Γ, VASP relaxed 15 defect structures with PBEsol, and then, with r²SCAN, the best at each charge that the defect held. A relaxation stops, often at its first step in the second functional, once it is predicted to gain under 4 meV more in the first or 8 meV in the second, and that gain is counted. One that runs out of steps may have up to 50 meV left. The size correction (after Kumagai and Oba) uses a static permittivity of 11.0 to 13.0 by axis, from our DFT code's perturbation theory with r²SCAN. That functional gives this crystal a direct gap of only 0.43 eV, so the permittivity is a rough one, from a coarse k-mesh that avoids the points of high symmetry.", "An electron that might trap itself beside it wasn't sought. Only the nearest neighbours are listed, so longer bonds may be left out.", "The remaining notes are on the crystal's structure and ground state.", "r²SCAN puts Cu's and Ag's filled d levels too high, so such a compound's gap is typically 0.6 to 1.1 eV too narrow, and can close."], "caution": "Some of these results are doubtful; see the notes after them.", "values": {"stable_charges": null, "transition_levels": null, "formation_energy_with_fermi_level_at_valence_band_top_eV": null, "formation_energy_with_fermi_level_in_mid_gap_eV": null}, "structure": {"cell": {"a": 3.93, "b": 6.767, "c": 8.273}, "sites": [["Ag", "4a", 0, 0, 0], ["Cu", "4c", 0, 0.4708, 0.25], ["S", "4c", 0, 0.8072, 0.25]], "relaxed_in": "r²SCAN", "starting_structure": "a measured one from the Crystallography Open Database"}, "ground_state": {"method": "r²SCAN", "program": "our DFT code", "energy_above_hull_meV_per_atom": 17, "magnetic_order": "none"}, "notes_on_the_results": {"notes": ["The band edges are HSE06's, by our DFT code, 1.0 eV apart. Aligned by the mean electrostatic potential, HSE06's valence-band top lies 0.65 eV below r²SCAN's, and its conduction-band bottom 0.04 eV below r²SCAN's, whose gap is 0.42 eV with the supercell's settings. Unless it is said below, a deep level stays put while those edges move, so its depth changes by that edge's shift.", "The defect's levels aren't settled, since at a charge of −2 the whole cell rearranged. Started from the same rearrangement, the perfect supercell gains nothing that matters in PBEsol, so the rearrangement is the defect's own, and reaches too far for this cell.", "The study goes on without counting those runs of the defect, so none of the numbers below is settled. That leaves no calculated state at a charge of −2, though one there may be stable. It may lie far lower, so any formation energy below may be far too high, and any charge beyond those that were calculated is a guess. The states that are counted give no level in the gap.", "At a charge of 0, it has 2 S at 2.19 Å and 4 Cu at 2.78 Å, where Ag had 2 S at 2.45 Å and 4 Cu at 2.86 Å.", "Formation energy, not settled: 0.21 eV with the Fermi level in mid-gap (0.21 eV at the valence-band top and 0.21 eV at the conduction-band bottom), under the conditions of growth that favour the defect most, with chemical potentials, counted from the elements at 0 K, of −0.16 eV for Cu and 0.00 eV for Ag, in equilibrium with elemental Ag, solid Cu₃S₂ (structure by analogy) and solid CuS from our own calculations. Under the conditions that favour it least, it costs 0.05 eV more. These energies put the crystal 17 meV per atom above its competing phases of other formulas, which is within the functional's error, so it is taken as level with them, which narrows the chemical potentials' range or fixes them.", "At a charge of −2 at least one starting structure didn't settle, or rearranged the whole cell, and is left out. Where Cu has a partly filled d or f shell, its levels are less sure, since r²SCAN misplaces such a shell.", "These further numbers aren't settled. A state at a charge of −2 isn't counted, since the whole cell rearranged. If it is counted, then by r²SCAN's own states, at 0, −1 and −2, the uncounted state at a charge of −2 misses being stable by 0.33 eV.", "Another form of this crystal is 1 meV per atom lower, so this one may be unstable to a distortion that this supercell can't hold.", "The remaining notes are on the crystal's structure and ground state.", "The crystal's relaxation began in space group Cmc2_1 with 6 atoms in the primitive cell, and ended within 0.03 Å of the higher symmetry of space group Cmcm."], "on_the_method": {"known_error": "This sort of defect wasn't checked systematically, but donors' levels deeper than 0.1 eV were 0.4 eV from measured ones on average, and anion vacancies' 0.6 eV; formation energies were 0.5 eV off for Schottky and Frenkel pairs, nearly all in halides, and a like calculation of neutral oxygen vacancies was 0.8 eV off."}}, "run_times": {"this_property": ["Our DFT code, r²SCAN single point, 2 runs (6 atoms): 13 s (108 k-points) and 27 s (384 k-points) on 4 vCPUs (Intel Xeon).", "Our DFT code, HSE06 single point with band energies (6 atoms, 144 k-points, bands at 4 k-points): 51 s on 16 vCPUs (Intel Xeon).", "Our DFT code, r²SCAN single point with band energies (6 atoms, 180 k-points, bands at 4 k-points): 16 s on 4 vCPUs (Intel Xeon).", "Our DFT code, r²SCAN DFPT permittivity and Born charges with their ground state (6 atoms, 108 k-points): 10 min on 4 vCPUs (Intel Xeon).", "Our DFT code, r²SCAN DFPT Γ-point phonons with their ground state (6 atoms, 108 k-points): 4.6 min on 16 vCPUs (Intel Xeon).", "pydefect, finite-size charge corrections, 14 runs: 2 to 4 s each on 4 vCPUs (AMD EPYC), summing to 38 s.", "Its runs, timed or not, include those on the perfect crystal, and any on an element, but not those behind its hull of competing phases."]}}